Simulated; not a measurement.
{"formula": "C36H42Cr", "space_group": "C2", "property": "Bader charges", "method": {"name": "r²SCAN+rVV10, with Bader's analysis of the density", "program": "our DFT code", "known_error": "In our tests on over 100 crystals, our DFT code's and VASP's mean charges of an element differed by 0.01 e in the median, and by about 0.3 e at most, in perchlorates, where our DFT code's match a calculation with all the electrons."}, "notes": ["Sites are numbered by element in the order of the structure's list, and are given only where an element's atoms differ by 0.05 e or more.", "A Bader charge is not an oxidation state: in a salt it's usually smaller, and in an alloy it also counts how the atoms share the space.", "Our own script averages the atoms' charges, and gives any maximum of the density on a bond between two like atoms of a non-metal or metalloid to those atoms.", "The remaining notes are on the crystal's structure and ground state.", "Without a U, the gap in r²SCAN+rVV10 of a compound with moments on an open d shell can be several times too narrow.", "r²SCAN+rVV10 can choose the wrong magnetic order, or give one to a crystal that really has none."], "caution": "The crystal's structure or ground state is in some doubt; see the notes after the results.", "structure": {"cell": {"a": 18.01, "b": 8.257, "c": 10.209, "beta": 118.91}, "sites": [["Cr", "2a", 0, -0.0032, 0], ["C", "4c", 0.0105, 0.1468, 0.6964], ["C", "4c", 0.0116, 0.3888, 0.8439], ["C", "4c", 0.0293, 0.3281, 0.7188], ["C", "4c", 0.0494, 0.0545, 0.8442], ["C", "4c", 0.0883, 0.7998, 0.0733], ["C", "4c", 0.0979, 0.1455, 0.9771], ["C", "4c", 0.1015, 0.3259, 0.9551], ["C", "4c", 0.1008, 0.803, 0.3749], ["C", "4c", 0.1194, 0.7866, 0.5227], ["C", "4c", 0.1253, 0.3574, 0.8278], ["C", "4c", 0.1251, 0.9292, 0.1757], ["C", "4c", 0.1316, 0.0877, 0.1257], ["C", "4c", 0.1479, 0.907, 0.3348], ["C", "4c", 0.1516, 0.5325, 0.8268], ["C", "4c", 0.1897, 0.2494, 0.8157], ["C", "4c", 0.1874, 0.8703, 0.6356], ["C", "4c", 0.2162, 0.99, 0.4491], ["C", "4c", 0.236, 0.9711, 0.5979], ["H", "4c", 0.0005, 0.393, 0.6119], ["H", "4c", 0.0076, 0.5201, 0.8477], ["H", "4c", 0.0361, 0.0969, 0.6269], ["H", "4c", 0.0414, 0.3342, 0.1492], ["H", "4c", 0.0582, 0.1285, 0.3673], ["H", "4c", 0.0466, 0.7393, 0.2884], ["H", "4c", 0.0684, 0.9325, 0.835], ["H", "4c", 0.0781, 0.6868, 0.1162], ["H", "4c", 0.0802, 0.709, 0.5498], ["H", "4c", 0.1033, 0.7831, 0.9838], ["H", "4c", 0.1031, 0.6202, 0.8138], ["H", "4c", 0.138, 0.3898, 0.0612], ["H", "4c", 0.157, 0.1805, 0.2117], ["H", "4c", 0.1651, 0.5499, 0.7344], ["H", "4c", 0.1788, 0.1211, 0.8241], ["H", "4c", 0.1881, 0.2693, 0.7083], ["H", "4c", 0.2098, 0.5608, 0.9298], ["H", "4c", 0.2021, 0.8564, 0.7513], ["H", "4c", 0.2109, 0.5378, 0.3159], ["H", "4c", 0.2538, 0.2794, 0.9032], ["H", "4c", 0.2546, 0.0704, 0.4222]], "relaxed_in": "r²SCAN+rVV10", "starting_structure": "a measured one from the Crystallography Open Database"}, "values": {"mean_charges_e": {"Cr": 1.28, "C": -0.06, "H": 0.02}, "charges_of_unlike_sites_e": {"C1": 0.02, "C2": -0.02, "C3": 0.02, "C4": -0.21, "C5": -0.21, "C6": -0.13, "C7": 0.01, "C8": -0.04, "C9": -0.04, "C10": 0.06, "C11": -0.12, "C12": -0.18, "C13": -0.01, "C14": -0.02, "C15": -0.03, "C16": -0.05, "C17": -0.05, "C18": -0.04, "H1": -0.01, "H2": -0.01, "H3": 0.01, "H4": 0.01, "H5": 0.02, "H6": 0.03, "H7": 0.02, "H8": 0.03, "H9": 0.04, "H10": 0.03, "H11": -0.02, "H12": 0.0, "H13": 0.05, "H14": 0.01, "H15": 0.01, "H16": 0.01, "H17": 0.02, "H18": 0.04, "H19": 0.05, "H20": 0.01, "H21": 0.06}, "mean_basin_volumes_Å3": {"Cr": 9.7, "C": 9.7, "H": 6.8}}, "ground_state": {"method": "r²SCAN+rVV10", "program": "our DFT code", "energy_above_hull_meV_per_atom": 158, "magnetic_order": "ferromagnetic", "kind_of_order_is_decided_in_this_method": false}, "notes_on_the_results": {"notes": ["The basins leave out 3% of the cell, where the density is under 0.001 electrons per bohr³.", "The remaining notes are on the crystal's structure and ground state.", "The magnetic order is undecided, since the lowest states are too close to rank with confidence. The spins lie 8.3 Å or more apart and hardly couple, so they would be paramagnetic at all but the lowest temperatures."]}, "run_times": {"this_property": ["Our DFT code, r²SCAN+rVV10 single point with Bader charges (79 atoms, 72 k-points, spin-polarised): 3.1 min on 16 vCPUs (Intel Xeon)."]}}